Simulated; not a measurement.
{"formula": "EuPaAs2", "space_group": "R-3m", "property": "electric field gradients and quadrupole couplings", "method": {"name": "r²SCAN+rVV10", "program": "dft", "known_error": "In our tests on 74 crystals, none a known magnet or with a U, 83 quadrupole couplings lay typically 10% from the measured ones, but small ones can be far off, and in four salts with nearly degenerate d orbitals Fe's Mössbauer splittings were mostly 1.6 to 3 times too large."}, "notes": ["The gradients are for atoms at rest. Vzz is the tensor's principal value of largest size. A coupling is the size of eQVzz/h, for the isotope's tabulated quadrupole moment Q (Stone, IAEA, INDC(NDS)-0833, 2021).", "Spin–orbit coupling is left out, which can move the gradients at and beside Eu and Pa. In our tests it moved some heavy elements' by next to nothing, and Bi's in Bi₂Se₃ by over half.", "We haven't compared a gradient at Eu with measurement, so the known error doesn't cover it.", "The remaining notes are on the crystal's structure and ground state.", "Few compounds of Pa have been made, so a missing competing phase is likelier than usual.", "r²SCAN can make the volume of a compound of divalent Eu 5% too small.", "A partly filled 5f shell has several states in r²SCAN, and a calculation can end in one that is up to 0.1 eV per atom above the lowest, with another gap and another ranking of the magnetic orders. In our tests, r²SCAN's volumes for metals with moments on uranium, plutonium or americium ran from 6% too small to 15% too large.", "The ground state's moments on protactinium are the spins alone, without the orbital moments that spin–orbit coupling brings. The real moments on protactinium, and their order, may be quite different, and in many such metals they vanish.", "r²SCAN+rVV10 can give a metal moments that are too large, or that the real one lacks, and can choose the wrong order."], "caution": "Some of these results are doubtful; see the notes after them.", "values": {"sites": {"Eu": {"Vzz_1e21_V_per_m2": -2.38, "asymmetry": 0.0, "isotope": "151Eu", "quadrupole_coupling_size_MHz": 51.9, "highest_NQR_line_MHz": 15.6}, "Pa": {"Vzz_1e21_V_per_m2": null}, "As": {"Vzz_1e21_V_per_m2": 0.96, "asymmetry": 0.0, "Vzz_axis": "along c", "isotope": "75As", "quadrupole_coupling_size_MHz": 7.18, "highest_NQR_line_MHz": 3.59}}}, "structure": {"cell": {"a": 4.178, "c": 20.694}, "sites": [["Eu", "3a", 0, 0, 0], ["Pa", "3b", 0, 0, 0.5], ["As", "6c", 0, 0, 0.2441]], "relaxed_in": "r²SCAN+rVV10", "starting_structure": "a calculated one from the Alexandria database"}, "ground_state": {"method": "r²SCAN+rVV10", "program": "dft", "energy_above_hull_meV_per_atom": 3, "magnetic_order": "antiferromagnetic", "kind_of_order_is_decided_in_this_method": false}, "notes_on_the_results": {"notes": ["In 10²¹ V/m², Vzz comes out as +6.29 (asymmetry 0.00) at Pa. That isn't given as a value, since the f shell may be partly filled, and this calculation can't be relied on for which of its orbitals are filled.", "By Löwdin's projections, As's p orbital along the axis of Vzz holds 1.23 electrons, and the two across it 1.24 each on average. These counts move charge from anions to cations, so they compare only between sites with like neighbours, and to about 0.03 electron. In our tests an imbalance of under 0.2 electron followed the gradient poorly.", "At Eu, a coarser mesh of k-points may change the gradient by up to a quarter, or by 0.04 × 10²¹ V/m² where it is small.", "The gradients are those of the magnetic state, whose order, uneven filling of the orbitals or slight distortion can give a site a gradient or an asymmetry that the structure's symmetry forbids. Where it makes a site's atoms differ, the largest is given. Vzz runs from +0.88 to +0.96 at As. An NQR line leaves out the hyperfine field of that order, which would split it.", "The remaining notes are on the crystal's structure and ground state.", "The magnetic order is undecided, since the lowest states are too close to rank with confidence.", "r²SCAN puts europium's filled 4f states too high, which often closes a gap. In that functional the crystal's electrons nearly fill whole bands, so the real one may well be a semiconductor. DFT can miss strong correlation in the 5f bands of protactinium, so the real states at the Fermi level may be quite different.", "Spin–orbit coupling takes the ground state's density of states at the Fermi level from 0.93 to 1.26 per eV per atom. So large a change may come from a sharp peak, and is then unreliable."]}, "run_times": {"this_property": ["r²SCAN+rVV10 single point with electric field gradients, 2 runs (8 atoms, spin-polarised): 1.8 min (1,024 k-points) and 2.6 min (2,000 k-points) on 16 vCPUs (Intel Xeon).", "r²SCAN+rVV10 single point (8 atoms, 1,024 k-points, spin-polarised): 5.9 min on 16 vCPUs (Intel Xeon).", "Together these used 2.8 vCPU-hours."]}}